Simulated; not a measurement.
{"formula": "Na2S2", "space_group": "P6_3/mmc", "property": "the formation energy and the cohesive energy", "method": {"name": "the RPA on formation and cohesion, starting from the crystal as relaxed in r²SCAN", "program": "VASP 6.6.1", "as_run": ["VASP calculated the energy by the RPA, with exact exchange, on r²SCAN's orbitals, for the structure that r²SCAN relaxed, and moved no atom."], "by_quantity": ["formation energy, cohesive energy: RPA"], "in_general": "Exact exchange plus correlation in the random-phase approximation (RPA), on r²SCAN's orbitals, for the relaxed crystal, its elements and most free atoms, without vibrations. It takes metals and magnets. In our tests it missed 41 measured formation enthalpies by 0.05 eV per atom on average, and r²SCAN by 0.07. Twelve light insulators' cohesive energies were 0.1 to 0.4 eV per atom below the measurements in Goldzak et al. (2022). VASP gives the exchange and correlation energies. In a second check, our DFT code repeats them for the crystal and most elements, but no free atom. Our own scripts combine and extrapolate runs with several cutoffs, k-meshes, boxes and frozen cores.", "caveats": ["The error is judged from the changes with the k-mesh and from tests against a second program. The cohesive energy's error also has an allowance for the free atoms, which is largest, and partly a guess, for an open d shell. Both errors leave out the RPA's own error.", "The RPA's orbitals, r²SCAN's and not PBEsol's, were chosen here partly because they matched measured energies and volumes slightly better, in tests that may have included this crystal.", "In our tests on seven salts of Na, the RPA's formation energies on r²SCAN's orbitals were lower in VASP than in a second program, by 0.02 to 0.04 eV per atom.", "This is β-Na₂S₂, one of its two hexagonal forms."]}, "notes": ["VASP calculated the energy by the RPA, with exact exchange, on r²SCAN's orbitals, for the structure that r²SCAN relaxed, and moved no atom.", "The error is judged from the changes with the k-mesh and from tests against a second program. The cohesive energy's error also has an allowance for the free atoms, which is largest, and partly a guess, for an open d shell. Both errors leave out the RPA's own error. Between two forms of one formula the elements cancel, which usually leaves an error of 0.01 to 0.025 eV per atom. The calculations went as far as 32 k-points for Na₂S₂."], "structure": {"cell": {"a": 4.457, "c": 10.214}, "sites": [["Na", "2a", 0, 0, 0], ["Na", "2c", "1/3", "2/3", 0.25], ["S", "4f", "1/3", "2/3", 0.6443]], "relaxed_in": "r²SCAN", "starting_structure": "a calculated one from the Materials Project"}, "values": {"formation_energy_by_the_RPA_in_eV_per_atom": -1.08, "cohesive_energy_by_the_RPA_in_eV_per_atom": 2.95}, "notes_on_the_results": {"notes": ["Formation energy by the RPA: −1.08 ± 0.03 eV per atom, from bcc Na (space group Im-3m) and orthorhombic S₈ (space group Fddd), whose energies were found beforehand. That form of S is over our size limit for this set-up of the RPA, so its energy is taken as that of rhombohedral S₆ (space group R-3), less the 40 meV per atom by which r²SCAN+rVV10 puts that above it. Solid Na and S are as r²SCAN+rVV10 relaxed them.", "r²SCAN itself gives a formation energy of −1.007 eV per atom.", "Cohesive energy by the RPA: 2.95 ± 0.05 eV per atom, from free atoms, without zero-point motion. For comparison, it gives 1.00 for bcc Na and 2.73 for orthorhombic S₈, in eV per atom.", "r²SCAN itself gives a cohesive energy of 3.02 eV per atom. On the same structure as the RPA, exact exchange alone gives 1.8 eV per atom."], "on_the_method": {"uncertainty_of_the_calculation": {"formation energy": "0.03 eV per atom", "cohesive energy": "0.05 eV per atom"}}}, "run_times": {"this_calculation": ["Choice of k-meshes: 2 s on 4 vCPUs (Intel Xeon).", "VASP, r²SCAN ground state, 4 runs (8 atoms): from 15 s (18 k-points) to 45 s (864 k-points) on 16 vCPUs, summing to 1.7 min.", "VASP, RPA@r²SCAN total energy with its ground state (8 atoms, 2×2×2 k-mesh, 460 eV cutoff, all bands, 307 eV response cutoff): 21 min on 32 vCPUs (Intel Xeon).", "VASP, RPA@r²SCAN total energy at reduced cutoffs with its ground state, 2 runs (8 atoms, 380 eV cutoff, bands to 220 eV, 150 eV response cutoff): 3.4 min (2×2×2 k-mesh) and 8.2 min (18 k-points) on 16 vCPUs.", "VASP, RPA@r²SCAN total energy at reduced cutoffs with its ground state (8 atoms, 32 k-points, 380 eV cutoff, bands to 220 eV, 150 eV response cutoff): 9.3 min on 32 vCPUs (Intel Xeon).", "Together these used 19 vCPU-hours."]}}